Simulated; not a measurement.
{"formula": "SrCuAuP", "space_group": "P4/nmm", "property": "Bader charges", "method": {"name": "r²SCAN, with Bader's analysis of the density", "program": "our DFT code", "known_error": "In our tests on over 100 crystals, our DFT code's and VASP's mean charges of an element differed by 0.01 e in the median, and by about 0.3 e at most, in perchlorates, where our DFT code's match a calculation with all the electrons."}, "notes": ["A Bader charge is not an oxidation state: in a salt it's usually smaller, and in an alloy it also counts how the atoms share the space.", "Our own script averages the atoms' charges, and gives any maximum of the density on a bond between two like atoms of a non-metal or metalloid to those atoms.", "Electrons between the atoms, as in an electride, count as an atom's unless the density has a maximum there.", "The values leave out spin–orbit coupling."], "values": {"mean_charges_e": {"Sr": 1.42, "Cu": 0.22, "Au": -0.46, "P": -1.18}, "mean_basin_volumes_Å3": {"Sr": 18.5, "Cu": 12.5, "Au": 26.5, "P": 24.7}}, "structure": {"origin_choice": 2, "cell": {"a": 3.903, "c": 10.8}, "sites": [["Sr", "2c", 0.25, 0.25, 0.2507], ["Cu", "2a", 0.75, 0.25, 0], ["Au", "2b", 0.75, 0.25, 0.5], ["P", "2c", 0.25, 0.25, 0.8755]], "relaxed_in": "r²SCAN", "starting_structure": "a calculated one from the Alexandria database"}, "ground_state": {"method": "r²SCAN", "program": "our DFT code", "energy_above_hull_meV_per_atom": 96, "magnetic_order": "none"}, "run_times": {"this_property": ["Our DFT code, r²SCAN single point with Bader charges (8 atoms, 588 k-points): 25 s on 4 vCPUs (Intel Xeon)."]}}